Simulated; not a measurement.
{"formula": "C17H14FeO3", "space_group": "P-1", "property": "effective masses", "method": {"name": "r²SCAN+rVV10 without spin–orbit coupling or phonons, as the bare bands' conductivity masses, averaged over each edge's carriers at 300 K", "program": "The DFT code and BoltzTraP2 26.3.1"}, "notes": ["A carrier's mass is the harmonic mean over directions.", "The distance to the next band is the least at one k-point, among the states within 0.1 eV of the edge.", "A density-of-states mass gives the effective density of states at 300 K, and can lie under the conductivity mass where a band isn't parabolic.", "Values are capped at 50 mₑ. A heavier mass is only rough, and the interpolation's noise can make it far too light.", "Coordinates of k are in the reciprocal axes of the conventional cell.", "The remaining notes are on the crystal's structure and ground state.", "In a crystal of molecules, the gap in r²SCAN+rVV10 was typically 35 to 45% narrower than by G₀W₀ in our tests."], "structure": {"cell": {"a": 7.597, "b": 8.015, "c": 11.819, "alpha": 98.35, "beta": 103.78, "gamma": 102.63}, "sites": [["Fe", "2i", 0.1813, 0.426, 0.2762], ["H", "2i", -0.0128, 0.925, 0.1356], ["H", "2i", 0.0379, 0.2085, 0.0508], ["H", "2i", 0.0716, 0.9446, 0.3383], ["H", "2i", 0.1253, 0.6595, 0.6323], ["H", "2i", 0.1249, 0.3711, 0.5467], ["H", "2i", 0.1912, 0.6834, 0.8561], ["H", "2i", 0.1699, 0.4031, 0.7346], ["H", "2i", 0.2218, 0.0226, 0.147], ["H", "2i", 0.2625, 0.4401, 0.9522], ["H", "2i", 0.2993, 0.0661, 0.3516], ["H", "2i", 0.299, 0.0606, 0.5321], ["H", "2i", 0.4498, -0.0054, 0.7058], ["H", "2i", 0.4498, 0.257, 0.0492], ["H", "2i", 0.4563, 0.9666, 0.0757], ["C", "2i", 0.0451, 0.7197, 0.6823], ["C", "2i", 0.0454, 0.1978, 0.1421], ["C", "2i", 0.0821, 0.7335, 0.8064], ["C", "2i", 0.1031, 0.0415, 0.1795], ["C", "2i", 0.1097, 0.22, 0.3759], ["C", "2i", 0.1511, 0.0594, 0.3147], ["C", "2i", 0.1668, 0.2614, 0.5054], ["C", "2i", 0.1626, 0.5601, 0.1711], ["C", "2i", 0.2445, 0.6079, 0.3954], ["C", "2i", 0.2583, 0.1699, 0.5745], ["C", "2i", 0.2537, 0.3228, 0.7754], ["C", "2i", 0.3075, 0.1986, 0.7037], ["C", "2i", 0.3048, 0.3432, 0.8982], ["C", "2i", 0.398, 0.3801, 0.282], ["C", "2i", 0.4107, 0.0939, 0.7601], ["C", "2i", 0.4095, 0.2393, 0.9529], ["C", "2i", 0.4613, 0.1142, 0.883], ["O", "2i", 0.1476, 0.643, 0.0994], ["O", "2i", 0.2921, 0.7305, 0.4708], ["O", "2i", 0.4659, 0.6614, 0.7173]], "relaxed_in": "r²SCAN+rVV10", "starting_structure": "a measured one from the Crystallography Open Database"}, "values": {"electron_mass_mₑ": 15, "electron_masses_by_direction_mₑ": {"at 5° from the normal to the ac plane": 7.5, "at 12° from the normal to the ab plane": 18, "at 10° from a": "over 50"}, "electron_density_of_states_mass_mₑ": 9.8, "effective_density_of_conduction_states_at_300_K_per_cm3": 7.7e+20, "conduction_bottom_at": "Γ", "distance_to_the_next_conduction_band_eV": 0.16, "hole_mass_mₑ": 19, "hole_masses_by_direction_mₑ": {"at 10° from [111]": 10, "at 15° from [01−1]": 21, "at 18° from a": "over 50"}, "hole_density_of_states_mass_mₑ": 11, "effective_density_of_valence_states_at_300_K_per_cm3": 9.7e+20, "valence_top_at": "near k = (−0.31, 0.1, 0.27)", "distance_to_the_next_valence_band_eV": 0.01}, "ground_state": {"method": "r²SCAN+rVV10", "program": "dft", "energy_above_hull_meV_per_atom": 218, "magnetic_order": "none"}, "notes_on_the_results": {"notes": ["Electrons, whose edge lies at Γ: 7.53 mₑ at 5° from the normal to the ac plane, 17.5 at 12° from the normal to the ab plane and 66 at 10° from a, with a harmonic mean of 14.6. Their density-of-states mass, with all bands and valleys, is 9.78 mₑ. At the edge's own wavevector, the next band lies 0.30 eV higher. Among the states within 0.1 eV of the edge, that vertical distance falls to about 0.16 eV.", "The valence band comes within 0.02 eV of its top at Γ too.", "Holes, whose edge lies at a point near k = (−0.31, 0.1, 0.27): 10.4 mₑ at 10° from [111], 20.9 at 15° from [01−1] and 60 at 18° from a, with a harmonic mean of 18.6. Their band comes within 0.02 eV of that edge at Γ, where the gap counts as direct. Their density-of-states mass, with all bands and valleys, is 11.4 mₑ. At the edge's own wavevector, the next band lies 0.14 eV lower. Among the states within 0.1 eV of the edge, that vertical distance falls to about 0.01 eV.", "The remaining notes are on the crystal's structure and ground state.", "Its volume ends 8% smaller than in the measured structure from which it began. The calculation leaves out thermal and zero-point expansion."], "on_the_method": {"known_error": "We have no test on crystals of molecules or on bands as narrow as its electrons' and holes', whose masses depend strongly on the functional, and whose real carriers often hop as small polarons."}}, "run_times": {"this_property": ["r²SCAN+rVV10 single point with band energies, 5 runs (70 atoms, 18 k-points): from 11 s (bands at 1 k-point) to 58 s (bands at 320 k-points) on 16 vCPUs, summing to 3.1 min.", "BoltzTraP2, band interpolation and Boltzmann transport (70 atoms, 4 bands, 235 irreducible k-points): 2 s on 4 vCPUs (Intel Xeon).", "Together these used 49 vCPU-minutes."]}}